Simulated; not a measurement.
{"formula": "Co2MnGe", "space_group": "Fm-3m", "property": "Raman spectrum", "method": {"name": "harmonic modes at Γ, from force constants by displacements in r²SCAN", "program": "The DFT code, with our own scripts for the modes and their symmetries", "known_error": "In our tests on 8 metals, half of 23 measured Raman lines were met within 2.1%, but three were 13 to 15% off."}, "notes": ["The lines' areas aren't calculated.", "Scattering by magnons is left out.", "The k-points can move a metal's low modes far: in our tests a denser mesh raised one by half in one metal, and made a large imaginary one real in another.", "The remaining notes are on the crystal's structure and ground state.", "r²SCAN can give a metal moments that are too large, or that the real one lacks, and can choose the wrong order."], "caution": "Some of these results are doubtful; see the notes after them.", "structure": {"cell": {"a": 5.685}, "sites": [["Co", "8c", 0.25, 0.25, 0.25], ["Mn", "4a", 0, 0, 0], ["Ge", "4b", 0.5, 0.5, 0.5]], "relaxed_in": "r²SCAN", "starting_structure": "a calculated one from the Materials Project"}, "values": {"lines_allowed_by_symmetry": 1, "strongest_line_cm-1": 250, "strongest_line_percent_of_area": null, "strongest_line_efficiency_1e-9_per_cm_per_sr": null, "total_efficiency_1e-9_per_cm_per_sr": null, "lines": [{"frequency_cm-1": 250, "symmetry": "T2g", "kinetic_energy_and_motion": "Co 100%"}], "optical_modes_by_where_symmetry_allows_them": {"Raman": "T2g", "infrared": "2T1u"}}, "ground_state": {"method": "r²SCAN", "program": "dft", "energy_above_hull_meV_per_atom": 0, "magnetic_order": "ferromagnetic"}, "notes_on_the_results": {"notes": ["In r²SCAN the crystal has no gap, so any laser would be in resonance.", "A separate calculation of its harmonic spectrum, by frozen waves, found no imaginary mode at its own wavevectors."]}, "run_times": {"this_property": ["r²SCAN finite-difference Γ-point phonons with their ground state (4 atoms, 16×16×16 k-mesh, spin-polarised): 93 s on 16 vCPUs (Intel Xeon)."]}}